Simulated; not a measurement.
{"formula": "Ba2NbO(PO4)2F", "space_group": "P2_1", "property": "orbital make-up of the electronic states", "method": {"name": "r²SCAN, with Löwdin's projections of the states", "program": "our DFT code", "known_error": "In our tests on 61 crystals, our DFT code and VASP agreed within 0.05 eV on a centre and 1 point on a share nine times in ten, but another choice of orbitals often changes a share by 10 to 60% of itself, and typically moves a centre by 0.1 eV, or by 0.3 for an early metal's d and 0.7 for a metal's p."}, "notes": ["Our DFT code projects the states on free atoms' orbitals, made orthogonal by Löwdin's method, and our own script averages over energy, so counts and shares are approximate.", "A shell's centre is the mean energy of the middle 80% of its filled states, over all its element's atoms, and its marks are the means around their 10% and 90% points. Its count includes its share of the bonds, so a formally empty shell has one too.", "What a shell has below the lowest energy that is counted, as in the 2s bands of N, O and F, is left out, so its count can be short.", "Energies are from the valence-band top, and states are counted down to −12 eV, or −17 for Ba 5p. A shell may have gaps between its marks, so its centre is a mean and needn't be a level. Weight in a distant band can pull a mark far out, and the centre too.", "The shares of the highest filled and the lowest empty state are means over any states that are degenerate with them. Those within 0.3 eV can differ, since a flatter band nearby can outweigh that state.", "The rest of the states lies in shells that aren't named, such as most elements' outer s, or in no orbital, as between the atoms. Most metals' empty p shells aren't projected on, so their neighbours' counts and shares take in part of that weight.", "The empty d shell of Ba is projected on for the shares, and not for the counts.", "The d shell of Ba is wide enough to take in part of the neighbours' states, so its weight in the filled states can be too high.", "These states are calculated without spin–orbit coupling, which would split Ba 5p.", "The remaining notes are on the crystal's structure and ground state.", "In a wide-gap oxide of Ti, V, Nb, Ta, Mo or W, the gap in r²SCAN is typically 0 to 15% below the measured edge of absorption, by our tests."], "values": {"filled_shells": {"Ba 5p": {"electrons_per_atom": 6.0, "centre_eV": -9.88, "lower_mark_eV": -10.0, "upper_mark_eV": -8.7}, "Nb 4d": {"electrons_per_atom": 2.5, "centre_eV": -3.78, "lower_mark_eV": -7.1, "upper_mark_eV": -1.5}, "P 3p": {"electrons_per_atom": 1.0, "centre_eV": -4.57, "lower_mark_eV": -6.4, "upper_mark_eV": -2.0}, "O 2p": {"electrons_per_atom": 5.0, "centre_eV": -2.35, "lower_mark_eV": -5.8, "upper_mark_eV": -0.3}, "F 2p": {"electrons_per_atom": 5.7, "centre_eV": -2.72, "lower_mark_eV": -3.9, "upper_mark_eV": -1.6}}, "shares_within_0.3_eV_of_the_valence_band_top_percent": {"O 2p": 95, "Ba 5d": 2, "the rest": 2}, "shares_within_0.3_eV_of_the_conduction_band_bottom_percent": {"Nb 4d": 73, "O 2p": 18, "P 3p": 3, "Ba 5d": 1, "the rest": 5}, "shares_of_the_highest_filled_state_percent": {"O 2p": 96, "the rest": 3}, "shares_of_the_lowest_empty_state_percent": {"Nb 4d": 73, "O 2p": 16, "P 3p": 4, "the rest": 6}}, "structure": {"cell": {"a": 7.099, "b": 7.197, "c": 9.028, "beta": 90.75}, "sites": [["Ba", "2a", 0.1694, 0, 0.0663], ["Ba", "2a", 0.1725, 0.2166, 0.5733], ["Nb", "2a", 0.4757, 0.3561, 0.2517], ["P", "2a", 0.3025, 0.7186, 0.4269], ["P", "2a", 0.3052, 0.5054, 0.9273], ["O", "2a", 0.1778, 0.5785, 0.5026], ["O", "2a", 0.1783, 0.642, 0.0049], ["O", "2a", 0.1885, 0.8758, 0.359], ["O", "2a", 0.1927, 0.3457, 0.8616], ["O", "2a", 0.2401, 0.2838, 0.2681], ["O", "2a", 0.4302, 0.6032, 0.8093], ["O", "2a", 0.4334, 0.6238, 0.3103], ["O", "2a", 0.4526, 0.8018, 0.5382], ["O", "2a", 0.4598, 0.4262, 0.0373], ["F", "2a", 0.2422, 0.9468, 0.7714]], "relaxed_in": "r²SCAN", "starting_structure": "a calculated one from the Materials Project"}, "ground_state": {"method": "r²SCAN", "program": "our DFT code", "energy_above_hull_meV_per_atom": 0, "magnetic_order": "none"}, "notes_on_the_results": {"notes": ["The highest energy at which Ba 5p holds most of the states is −9.70 eV, and the next band begins 1.50 eV above that."]}, "run_times": {"this_property": ["Our DFT code, r²SCAN single point with density of states, 2 runs (30 atoms, 48 k-points, 384-point k-mesh for the density of states): 1.9 to 3.1 min each on 16 vCPUs (AMD EPYC).", "Of these, the runs added for the analysis of the shells (methods run: r²SCAN) used 30 vCPU-minutes.", "Of these, the runs added for the analysis of the band edges (methods run: r²SCAN) used 49 vCPU-minutes.", "A calculation may also rest on runs that weren't added for it."]}}